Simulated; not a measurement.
{"formula": "SrAu2SiSe4", "space_group": "I222", "property": "lattice thermal conductivity", "of": {"temperature_K": 300}, "method": {"name": "harmonic phonons by finite displacements in r²SCAN+rVV10", "program": "Our DFT code for the forces and phonopy 4.13 for the interpolation, with our own scripts for the force constants and sums", "known_error": "In our tests of r²SCAN, 11 of 136 crystals with a measured structure had an imaginary mode, and in 7 crystals whose lowest mode was at 20i to 73i cm⁻¹, VASP's lay within 9 cm⁻¹ of it."}, "notes": ["Wavevectors q are in the reciprocal axes of the conventional cell.", "The values leave out spin–orbit coupling."], "caution": "The crystal's structure or ground state is in some doubt; see the notes after the results.", "structure": {"cell": {"a": 6.576, "b": 7.699, "c": 8.185}, "sites": [["Sr", "2a", 0, 0, 0], ["Au", "4h", 0.5, 0.3099, 0], ["Si", "2d", 0, 0.5, 0], ["Se", "8k", 0.1938, 0.3285, 0.1693]], "relaxed_in": "r²SCAN+rVV10", "starting_structure": "a calculated one, made by putting other elements into a structure from the Materials Project or the Crystallography Open Database and relaxing it with the learned potential PET-OMat"}, "values": {"conductivity_W_per_m_K": null}, "ground_state": {"method": "r²SCAN+rVV10", "program": "our DFT code", "energy_above_hull_meV_per_atom": 49, "magnetic_order": "none"}, "notes_on_the_results": {"notes": ["No conductivity was calculated, since the Boltzmann equation needs every phonon to be real.", "There are imaginary modes at 1 of the 6 wavevectors that were calculated. The lowest calculated mode is 9i cm⁻¹ at q = (1/2, 0, 0). It has 48% of its kinetic energy on Sr and 40% on Se. Sr moves furthest. So the crystal would probably distort at 0 K, unless zero-point motion prevents it. Heat can make such a structure stable, which harmonic phonons can't show. The interpolation between the waves goes down to 24i cm⁻¹, which may be its own error.", "The remaining notes are on the crystal's structure and ground state.", "At its size, the gap in r²SCAN+rVV10 is typically 20 to 40% too narrow, by our tests, and can be under half the real one."]}, "run_times": {"this_property": ["Our DFT code, r²SCAN+rVV10 single point, 2 runs (8 atoms): 34 s (256 k-points) and 44 s (288 k-points) on 4 vCPUs (AMD EPYC).", "Our DFT code, r²SCAN+rVV10 single point, 64 runs: from 17 s (8 atoms, 256 k-points) to 2.8 min (32 atoms, 72 k-points) on 16 vCPUs, summing to 41 min.", "Our DFT code, r²SCAN DFPT permittivity and Born charges with their ground state (8 atoms, 108 k-points, further k-points of its own for the field's response): 81 s on 4 vCPUs (Intel Xeon 6975P-C).", "phonopy, phonon spectrum and thermal properties from given force constants (8 atoms): 2 s on 4 vCPUs (AMD EPYC).", "phonopy, phonon density of states from given force constants (8 atoms): 2 s on 4 vCPUs (AMD EPYC).", "Together these used 11 vCPU-hours."]}}